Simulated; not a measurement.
{"material": "GaN with Be on 12.5% of the cation sites and Ge on 12.5% of the cation sites, stress-free", "wanted": "its permittivity, stiffness and piezoelectric constants", "series": ["GaN with 6 Be on cation sites and 6 X on cation sites, in a cell of 48 formula units, stress-free: the element X changes", "GaN with n Be on cation sites and n Ge on cation sites, in a cell of 48 formula units, stress-free: the number n changes", "GaN with 6 X on cation sites and 6 Ge on cation sites, in a cell of 48 formula units, stress-free: the element X changes"], "method": "Plane-wave PAW DFT in our DFT code, at 0 K, in a neutral periodic cell of 48 formula units, Ga36Be6Ge6N48, with a smooth cutoff centred at 570 eV (510 in HSE06). Structures were searched with the learned potential PET-MAD, and relaxed on the forces of r²SCAN+rVV10. The cations are in one fixed quasi-random arrangement. The cell's a and c are relaxed, and it keeps its hexagonal shape. Values in r²SCAN, PBEsol, LDA and HSE06 are each relaxed again in that functional, on its own lattice. Gaps are between the last filled and the first empty level on four k-points that include Γ, after a search for lower electronic states. Optical permittivities and Born charges are by perturbation theory, on k-points that our DFT code refines. The ions' harmonic response, the stiffness and the Berry phases are by finite differences on a shifted 2×2×2 k-mesh, and in HSE06 on those four points.", "definitions": "Permittivities are relative and at fixed strain, stiffnesses are at fixed field, and piezoelectric constants are the proper ones. All are those of one domain, with no part from moving walls, hopping defects or a change of phase. Axis 3 is c, from a cation to the anion that it bonds along c, and the tensors are averaged about it. d33f = e33/C33 and e31f = e31 − e33·C13/C33 are a clamped film's, kt² = e33²/(e33² + ε₀·ε33·C33), and the sound speed is the longitudinal one at open circuit. The effective polar frequency is that at which one vibration with all the Born charges' strength would give the ions' part of the permittivity. The shifts are means along axis 3, for a field or a strain along it, and linearity is tested only there. Coordinations are Hoppe's effective ones.", "known_errors": ["Mean errors of r²SCAN+rVV10 against measurements at room temperature, with marks that were set beforehand: undoped wurtzites' stiffness, 5% on 15 values (mark 10%); undoped wurtzites' piezoelectric constants, 17% on 6 values (mark 20%); undoped wurtzites' static permittivity, 8% on 5 values (mark 15%); d33 in wurtzite alloys other than AlScN, 57% on 4 values (mark 30%), which misses; their gain in d33, 37% on 6 changes with doping (mark 50%); wurtzites' optical permittivity, 12% on 11 values (mark 10%) and 37% on 5 changes with doping (mark 50%), which misses.", "For GaN alone, the sizes were off by these amounts: static permittivity +0 to +1% (2 values); stiffness −2 to +5% (5 values); optical permittivity +1% (1 value).", "Most alloys' measured values are films' or resonators', and laboratories differ by up to about half, so that error may not all be the method's. Strained films, GaN's piezoelectric constants and hosts other than AlN, GaN and ZnO weren't checked against measurements.", "Against denser k-meshes, in three alloys, the semilocal permittivities, stiffnesses and e33 moved by 0.2% at most, and the shears' e by under 2%.", "In 8 polar cells VASP, along our DFT code's patterns of shifts, differed on average by 12.6% in the ions' part of ε33, 1.2% in e33 and 0.3% in C33.", "In 12 nitride alloys, the standard deviation between two or three quasi-random arrangements was 0 to 8% in e33, 1 to 12% in d33f and 0 to 5% in ε33."], "phases": {"wurtzite": {"static_permittivity_33": {"r²SCAN+rVV10": 11.05, "r²SCAN": 11.15, "PBEsol": 11.71, "LDA": 11.22, "HSE06": 10.82}, "static_permittivity_11": {"r²SCAN+rVV10": 9.88, "r²SCAN": 9.95, "PBEsol": 10.44, "LDA": 10.05, "HSE06": 9.63}, "optical_permittivity_33": {"r²SCAN+rVV10": 5.55, "r²SCAN": 5.54, "PBEsol": 6.06, "LDA": 5.86, "HSE06": 5.23}, "optical_permittivity_11": {"r²SCAN+rVV10": 5.35, "r²SCAN": 5.34, "PBEsol": 5.83, "LDA": 5.64, "HSE06": 5.06}, "e33_C_per_m2": {"r²SCAN+rVV10": 0.63, "r²SCAN": 0.55, "PBEsol": 0.62, "LDA": 0.7, "HSE06": 0.59}, "e31_C_per_m2": {"r²SCAN+rVV10": -0.37, "r²SCAN": -0.33, "PBEsol": -0.37, "LDA": -0.41, "HSE06": -0.35}, "e15_C_per_m2": {"r²SCAN+rVV10": -0.25, "r²SCAN": -0.22, "PBEsol": -0.25, "LDA": -0.28, "HSE06": -0.24}, "d33_pm_per_V": {"r²SCAN+rVV10": 2.1, "r²SCAN": 1.9, "PBEsol": 2.2, "LDA": 2.4, "HSE06": 2.0}, "d31_pm_per_V": {"r²SCAN+rVV10": -1.1, "r²SCAN": -1.0, "PBEsol": -1.2, "LDA": -1.3, "HSE06": -1.1}, "d15_pm_per_V": {"r²SCAN+rVV10": -2.5, "r²SCAN": -2.2, "PBEsol": -2.6, "LDA": -2.8, "HSE06": -2.3}, "d33f_pm_per_V": {"r²SCAN+rVV10": 1.58, "r²SCAN": 1.4, "PBEsol": 1.66, "LDA": 1.74, "HSE06": 1.52}, "e31f_C_per_m2": {"r²SCAN+rVV10": -0.52, "r²SCAN": -0.46, "PBEsol": -0.52, "LDA": -0.58, "HSE06": -0.49}, "thickness_coupling_kt2_percent": {"r²SCAN+rVV10": 1.0, "r²SCAN": 0.8, "PBEsol": 1.0, "LDA": 1.2, "HSE06": 0.9}, "C33_GPa": {"r²SCAN+rVV10": 396, "r²SCAN": 390, "PBEsol": 375, "LDA": 402, "HSE06": 391}, "C11_GPa": {"r²SCAN+rVV10": 369, "r²SCAN": 366, "PBEsol": 348, "LDA": 370, "HSE06": 371}, "C12_GPa": {"r²SCAN+rVV10": 130, "r²SCAN": 126, "PBEsol": 123, "LDA": 132, "HSE06": 127}, "C13_GPa": {"r²SCAN+rVV10": 94, "r²SCAN": 91, "PBEsol": 89, "LDA": 96, "HSE06": 93}, "C44_GPa": {"r²SCAN+rVV10": 101, "r²SCAN": 101, "PBEsol": 95, "LDA": 99, "HSE06": 104}, "sound_speed_along_c_km_per_s": {"r²SCAN+rVV10": 8.25, "r²SCAN": 8.2, "PBEsol": 8.05, "LDA": 8.23, "HSE06": 8.21}, "gap_eV": {"r²SCAN+rVV10": 2.04, "r²SCAN": 2.03, "PBEsol": 1.57, "LDA": 1.76, "HSE06": 2.92}, "lattice_constants_A": {"r²SCAN+rVV10": [3.129, 5.096], "r²SCAN": [3.136, 5.107], "PBEsol": [3.134, 5.106], "LDA": [3.105, 5.062], "HSE06": [3.135, 5.097]}, "what_explains_them_in_r²SCAN+rVV10": {"c_over_a": 1.629, "mean_u": 0.3772, "least_and_most_buckling_of_a_column_A": [0.57, 0.78], "volume_per_cation_site_A3": 21.61, "density_g_per_cm3": 5.88, "by_element": {"Ga": {"coordination": 4.0, "bond_A": 1.937, "bader_charge_e": 1.66, "born_charge_11_33_e": [2.63, 2.76], "shift_against_N_pm_per_MV_per_cm": 0.24, "shift_against_N_pm_per_percent_of_strain": 0.83}, "Ge": {"coordination": 4.0, "bond_A": 1.871, "bader_charge_e": 2.07, "born_charge_11_33_e": [3.09, 3.28], "shift_against_N_pm_per_MV_per_cm": 0.21, "shift_against_N_pm_per_percent_of_strain": 0.75}, "Be": {"coordination": 3.9, "bond_A": 1.805, "bader_charge_e": 1.73, "born_charge_11_33_e": [1.85, 1.93], "shift_against_N_pm_per_MV_per_cm": 0.27, "shift_against_N_pm_per_percent_of_strain": -0.3}, "N": {"coordination": 3.9, "bond_A": 1.909, "bader_charge_e": -1.72, "born_charge_11_33_e": [-2.59, -2.72]}}, "largest_shear_stress_that_the_held_shape_leaves_GPa": 0.2, "effective_polar_frequency_11_33_per_cm": [558, 532], "ions'_part_of_the_permittivity_33": {"linear": 5.5, "between fields of ±1 MV/cm": 5.5}, "with_the_ions_clamped": {"e33_C_per_m2": -0.82, "C33_GPa": 478}, "ions'_part_of_e33_C_per_m2": {"linear": 1.45, "between strains of ±0.5%": 1.45}}}}, "changes": {"from": "GaN, stress-free", "the wurtzite phase's static permittivity along c": {"r²SCAN+rVV10": 0.51, "r²SCAN": 0.52, "PBEsol": 0.52, "LDA": 0.52, "HSE06": 0.54, "methods_agree_on_the_sign": "yes"}, "the wurtzite phase's e33, in C/m²": {"r²SCAN+rVV10": -0.16, "r²SCAN": -0.18, "PBEsol": -0.13, "LDA": -0.11, "HSE06": -0.18, "methods_agree_on_the_sign": "yes"}, "the wurtzite phase's d33 with its plane clamped, in pm/V": {"r²SCAN+rVV10": -0.38, "r²SCAN": -0.42, "PBEsol": -0.3, "LDA": -0.24, "HSE06": -0.4, "methods_agree_on_the_sign": "yes"}, "the wurtzite phase's thickness coupling kt², in %": {"r²SCAN+rVV10": -0.6, "r²SCAN": -0.6, "PBEsol": -0.5, "LDA": -0.5, "HSE06": -0.7, "methods_agree_on_the_sign": "yes"}, "the wurtzite phase's C33, in GPa": {"r²SCAN+rVV10": -8, "r²SCAN": -9, "PBEsol": -7, "LDA": -7, "HSE06": -10, "methods_agree_on_the_sign": "yes"}}, "r²SCAN+rVV10_structure_of_the_wurtzite_phase": {"cell_A": [[9.387, 0.0, 0.0], [0.0, 10.839, 0.0], [0.0, 0.0, 10.193]], "fractional_positions": {"Ga": "0.9995 0.9968 0.9978; 0.1743 0.2427 0.9941; 0.0032 0.1652 0.2510; 0.1692 0.4126 0.2519; 0.0053 0.9980 0.5019; 0.1755 0.2397 0.5080; 0.0060 0.1653 0.7493; 0.1764 0.4135 0.7482; 0.0020 0.4987 0.9973; 0.9999 0.6682 0.2530; 0.1745 0.9236 0.2529; 0.0030 0.5014 0.5047; 0.1700 0.7574 0.5076; 0.0063 0.6693 0.7484; 0.1811 0.9220 0.7465; 0.3336 0.1596 0.2499; 0.4965 0.4125 0.2502; 0.4920 0.2422 0.5130; 0.3363 0.5009 0.9877; 0.4985 0.7619 0.9887; 0.4972 0.9248 0.2486; 0.4948 0.7603 0.5081; 0.4903 0.9254 0.7547; 0.8308 0.2454 0.9963; 0.6626 0.1632 0.2466; 0.6588 0.0005 0.5008; 0.8320 0.2451 0.5031; 0.6559 0.1684 0.7511; 0.8290 0.4157 0.7495; 0.6623 0.4969 0.9916; 0.8274 0.7563 0.9961; 0.8283 0.9219 0.2489; 0.6616 0.4975 0.5078; 0.8338 0.7535 0.5042; 0.6554 0.6636 0.7484; 0.8284 0.9195 0.7549", "Ge": "0.1745 0.7548 0.9908; 0.4944 0.2416 0.9882; 0.3348 0.6641 0.2494; 0.3358 0.4993 0.5108; 0.8344 0.4154 0.2523; 0.6661 0.6669 0.2538", "Be": "0.3440 0.0017 0.9981; 0.3351 0.0037 0.5053; 0.3368 0.1646 0.7469; 0.4978 0.4107 0.7463; 0.3354 0.6688 0.7452; 0.6584 0.9991 0.0002", "N": "0.0007 0.9975 0.1890; 0.1686 0.2499 0.1867; 0.0016 0.1679 0.4394; 0.1745 0.4177 0.4430; 0.0010 0.9961 0.6911; 0.1781 0.2451 0.6948; 0.0004 0.1652 0.9399; 0.1681 0.4154 0.9393; 0.9962 0.4978 0.1924; 0.1739 0.7462 0.1833; 0.0028 0.6688 0.4400; 0.1787 0.9208 0.4409; 0.0011 0.4988 0.6917; 0.1799 0.7461 0.6937; 0.0055 0.6719 0.9445; 0.1770 0.9172 0.9422; 0.3340 0.9990 0.1721; 0.4980 0.2515 0.1775; 0.3353 0.1557 0.4370; 0.4928 0.4168 0.4387; 0.3353 0.0144 0.6781; 0.4885 0.2571 0.6985; 0.3377 0.1560 0.9319; 0.4989 0.4085 0.9306; 0.3336 0.5046 0.1855; 0.5001 0.7429 0.1908; 0.3333 0.6604 0.4331; 0.4884 0.9216 0.4379; 0.3433 0.5069 0.6904; 0.4873 0.7490 0.6938; 0.3316 0.6694 0.9297; 0.5003 0.9292 0.9457; 0.6651 0.0001 0.1773; 0.8326 0.2558 0.1904; 0.6629 0.1697 0.4359; 0.8331 0.4178 0.4349; 0.6641 0.0012 0.6877; 0.8328 0.2480 0.6907; 0.6615 0.1602 0.9440; 0.8336 0.4165 0.9407; 0.6703 0.5013 0.1926; 0.8268 0.7466 0.1908; 0.6636 0.6665 0.4361; 0.8317 0.9183 0.4381; 0.6551 0.4929 0.6932; 0.8304 0.7475 0.6922; 0.6632 0.6652 0.9404; 0.8213 0.9233 0.9444"}}, "run_times": ["one phase's search with PET-MAD, and its r²SCAN+rVV10 relaxations in our DFT code, 2 runs (96 atoms): 226 to 235 s each on 8 vCPUs (Intel Xeon).", "r²SCAN+rVV10 relaxations and responses to fields and strains, for 1 phase, in our DFT code (96 atoms): 7,133 s on 16 vCPUs (Intel Xeon).", "the phases relaxed again in r²SCAN, in our DFT code, with steps from PET-MAD (96 atoms): 162 s on 8 vCPUs (Intel Xeon).", "r²SCAN relaxations and responses to fields and strains, for 1 phase, in our DFT code (96 atoms): 2,672 s on 16 vCPUs (AMD EPYC).", "the phases relaxed again in PBEsol, in our DFT code, with steps from PET-MAD (96 atoms): 48 s on 8 vCPUs (Intel Xeon).", "PBEsol relaxations and responses to fields and strains, for 1 phase, in our DFT code (96 atoms): 5,945 s on 16 vCPUs (Intel Xeon).", "the phases relaxed again in LDA, in our DFT code, with steps from PET-MAD (96 atoms): 137 s on 8 vCPUs (Intel Xeon).", "LDA relaxations and responses to fields and strains, for 1 phase, in our DFT code (96 atoms): 5,192 s on 16 vCPUs (Intel Xeon).", "HSE06 relaxations and responses to fields and strains, for 1 phase, in our DFT code (96 atoms): 198 s on one H100."]}